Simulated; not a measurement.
{"formula": "Cs2NaBiCl6", "space_group": "Fm-3m", "property": "the gap, split-off energies, and Rashba and valley splittings of an insulator", "method": {"name": "a study of the band edges with spin–orbit coupling, starting from the crystal as relaxed in r²SCAN+rVV10", "program": "dft", "settings": {"functional": "r2SCAN"}, "run_in": "r²SCAN with spin–orbit coupling", "as_run": ["The DFT code calculated the crystal again in r²SCAN with spin–orbit coupling, self-consistently and with no atom moved."], "in_general": "The DFT code finds the band edges self-consistently with spin–orbit coupling, on the ground state's structure. A Rashba or other linear coefficient is half the slope at which the spins' branches part, from where time reversal joins them. In r²SCAN, split-off energies lie typically 5% under the measurements in Carrier and Wei (arXiv:cond-mat/0403409). One giant Rashba splitting matches Sakano's photoemission (arXiv:1205.3005). The gaps are too narrow. The DFT code gives the levels and spins. Our own scripts take their differences and slopes, and take the crystal field out of a split-off energy by Hopfield's model."}, "notes": ["The DFT code calculated the crystal again in r²SCAN with spin–orbit coupling, self-consistently and with no atom moved.", "The crystal has an inversion, which with time reversal keeps every level twofold, so no band's spins are split."], "structure": {"cell": {"a": 10.767}, "sites": [["Cs", "8c", 0.25, 0.25, 0.25], ["Na", "4a", 0, 0, 0], ["Bi", "4b", 0.5, 0.5, 0.5], ["Cl", "24e", 0.2502, 0, 0]], "relaxed_in": "r²SCAN+rVV10", "starting_structure": "a measured one from the Crystallography Open Database"}, "values": {"band_gap_with_spin–orbit_coupling_in_r²SCAN_in_eV": 3.21, "split-off_energy_of_the_valence_edge_in_r²SCAN_in_eV": null, "spin_splitting_at_the_valence_edge_in_r²SCAN_in_meV": 0, "linear_coefficient_of_the_valence_edge's_spin_splitting_in_r²SCAN_in_eV_Å": 0, "share_of_Rashba's_pattern_in_the_valence_edge's_spins_in_r²SCAN_in_%": 0, "share_of_the_valence_edge's_spins_on_one_axis_in_r²SCAN_in_%": null, "overall_share_of_the_valence_edge's_spins_on_one_axis_in_r²SCAN_in_%": null, "split-off_energy_of_the_conduction_edge_in_r²SCAN_in_eV": null, "spin_splitting_at_the_conduction_edge_in_r²SCAN_in_meV": 0, "linear_coefficient_of_the_conduction_edge's_spin_splitting_in_r²SCAN_in_eV_Å": 0, "share_of_Rashba's_pattern_in_the_conduction_edge's_spins_in_r²SCAN_in_%": 0, "share_of_the_conduction_edge's_spins_on_one_axis_in_r²SCAN_in_%": null, "overall_share_of_the_conduction_edge's_spins_on_one_axis_in_r²SCAN_in_%": null, "valley_splitting_of_the_valence_edge_in_r²SCAN_in_meV": 0}, "notes_on_the_results": {"notes": ["Band gap with the coupling: 3.21 eV, indirect, from W to Γ, against 4.20 eV without it.", "Without the coupling, the conduction edge at L has three levels within 944 meV. With it, the second pair of levels there lies 1.76 eV higher than the first, and the third 2.32 eV higher. The closest fit to one threefold level has a split-off energy of 1.87 eV. That doesn't count as a value, since levels so far apart may be unrelated, and fit by chance.", "Without the coupling, the valence edge isn't a threefold level that lies clear of the other bands, so it gets no split-off energy."]}, "run_times": {"this_calculation": ["r²SCAN single point, 2 runs (10 atoms): 4 s (3×3×3 k-mesh) and 4 s (5×5×5 k-mesh) on 4 vCPUs (AMD EPYC).", "r²SCAN single point with band energies, 2 runs (10 atoms, 3×3×3 k-mesh): 6 s (bands at 22 k-points) and 10 s (bands at 13 k-points) on 4 vCPUs (AMD EPYC).", "r²SCAN+SOC single point with band energies (10 atoms, 3×3×3 k-mesh, with a search for the band edges over many further k-points): 7 s on 16 vCPUs (AMD EPYC).", "Together these used 3.5 vCPU-minutes."]}}